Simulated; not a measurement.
{"formula": "AgBi3O2(PO4)2", "space_group": "P1", "property": "refractive index and optical absorption", "method": {"name": "r²SCAN by independent particles, moved to HSE06's gap, without excitons, local fields, phonons or spin–orbit coupling", "program": "dft", "known_error": "In our tests on 54 crystals with direct gaps over 1.2 eV, it missed the refractive index measured below the gap by 3% on average, while Abbe numbers were about a quarter too high, and absorption near the edge was often only half the measured."}, "notes": ["If p, d or f levels of Bi form a band edge, spin–orbit coupling mixes them, which can brighten a weak or forbidden transition, though not one that parity forbids, and can shrink the spread between polarisations.", "The onsets share the error of HSE06's gap. In our tests on 56 compounds of Tl, Pb or Bi, HSE06 without spin–orbit coupling missed the measured gap by 0.5 eV on average, and was usually too wide.", "Coordinates of k are in the reciprocal axes of the conventional cell.", "The remaining notes are on the crystal's structure and ground state.", "r²SCAN puts Cu's and Ag's filled d levels too high, so such a compound's gap is typically 0.8 to 1.5 eV too narrow, and can close.", "With spin–orbit coupling a gap in r²SCAN is usually too narrow, so it needn't be nearer the real one than the gap without."], "caution": "Some of these results are doubtful; see the notes after them.", "structure": {"cell": {"a": 5.673, "b": 6.636, "c": 6.885, "alpha": 105.64, "beta": 109.56, "gamma": 99.34}, "sites": [["Ag", "1a", 0, 0, 0], ["Bi", "1a", 0.18, 0.5857, 0.072], ["Bi", "1a", 0.4304, 0.1922, 0.7336], ["Bi", "1a", 0.7499, 0.4104, 0.327], ["P", "1a", 0.3911, 0.6506, 0.6555], ["P", "1a", 0.8098, 0.9665, 0.4295], ["O", "1a", 0.2112, 0.6411, 0.4251], ["O", "1a", 0.2132, 0.5123, 0.7303], ["O", "1a", 0.3527, 0.3189, 0.064], ["O", "1a", 0.5036, 0.8876, 0.8157], ["O", "1a", 0.5965, 0.0818, 0.4408], ["O", "1a", 0.6054, 0.5406, 0.6436], ["O", "1a", 0.6696, 0.7254, 0.2754], ["O", "1a", 0.8249, 0.3502, 0.0138], ["O", "1a", 0.9751, 0.0839, 0.3334], ["O", "1a", 0.9912, 0.9746, 0.6555]], "relaxed_in": "r²SCAN", "starting_structure": "a guess, made by putting other elements into another crystal's structure, and relaxing or resizing it with learned potentials"}, "values": {"refractive_index_at_long_wavelengths": 2.02, "electronic_permittivity": 4.08, "refractive_index_at_589_nm": 2.07, "refractive_index_at_589_nm_by_polarisation": {"at 33° from c": 2.03, "at 43° from a": 2.07, "at 35° from b": 2.11}, "birefringence_at_long_wavelengths": 0.062, "birefringence_at_589_nm": 0.075, "abbe_number": 28, "onset_of_direct_absorption_at_1_per_μm_eV": 4.02, "onset_above_band_gap_eV": 0.3, "onset_of_direct_absorption_at_10_per_μm_eV": 4.73, "direct_absorption_at_589_nm_per_μm": 0, "efficiency_of_an_ideal_solar_cell_0.5_μm_thick_by_direct_absorption_percent": 0.0}, "ground_state": {"method": "r²SCAN", "program": "dft", "energy_above_hull_meV_per_atom": 5, "magnetic_order": "none"}, "notes_on_the_results": {"notes": ["Every transition is moved up by 1.09 eV, which makes the least direct gap 3.89 eV, as in HSE06. The band gap in HSE06 is 3.72 eV, and without phonons nothing is absorbed between the two.", "The transition across r²SCAN's least direct gap, at the zone-boundary point k = (0, 0.5, −0.5), is weak: its Kane energy 2|p|²/m is 0.07 eV, as a mean over polarisations. The first transition at that point whose mean Kane energy is 1 eV or more lies 2.12 eV higher.", "Some polarisation reaches 1 per μm at 3.95 eV, and at 4.26 eV all of them do, a spread of 0.30 eV. The first polarisation lies at 35° from a and the last nearly perpendicular to the ab plane, 60° apart.", "Up to 11 eV, the mean ε₂, smoothed, has a peak of 6.2 at 8.2 eV.", "Spin–orbit coupling, which is left out, narrows the least direct gap by 0.45 eV, and may move the onsets by as much."]}, "run_times": {"this_property": ["HSE06 single point with band energies (16 atoms, 48 k-points, bands at 5 k-points): 43 s on 16 vCPUs (AMD EPYC).", "r²SCAN single point with independent-particle optics, 2 runs (16 atoms, 80 k-points): 45 s (1 k-point for the optics, 26 empty bands) and 10 min (49 empty bands) on 4 vCPUs (AMD EPYC).", "Together these used 55 vCPU-minutes."]}}